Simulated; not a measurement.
{"formula": "RhPdPt2", "space_group": "P4/mmm", "property": "electric field gradients and quadrupole couplings", "method": {"name": "r²SCAN", "program": "our DFT code", "known_error": "In our tests on 74 crystals, none a known magnet or with a U, 83 quadrupole couplings lay typically 10% from the measured ones, but small ones can be far off, and in four salts with nearly degenerate d orbitals Fe's Mössbauer splittings were mostly 1.6 to 3 times too large."}, "notes": ["The gradients are for atoms at rest. Vzz is the tensor's principal value of largest size. A coupling is the size of eQVzz/h, for the isotope's tabulated quadrupole moment Q (Stone, IAEA, INDC(NDS)-0833, 2021). The gradients are calculated with harder PAW data than usual, which can change the gradients at elements other than Pt by about a tenth.", "Spin–orbit coupling is left out, which can move the gradients at and beside Pt. In our tests it moved some heavy elements' by next to nothing, and Bi's in Bi₂Se₃ by over half.", "The gradient at Pd and Pt is what is left of large parts that cancel. In our repeats of gradients over 0.3 × 10²¹ V/m² that passed our other checks, our DFT code's and VASP's sizes differed by over a quarter at 3 of 36 sites of Pd and 12 of 55 of Pt.", "The gradients are those of the magnetic state, whose order, uneven filling of the orbitals or slight distortion can give a site a gradient or an asymmetry that the structure's symmetry forbids. Where it makes a site's atoms differ, the largest is given. An NQR line leaves out the hyperfine field of that order, which would split it.", "The remaining notes are on the crystal's structure and ground state.", "The magnetic orders were compared without spin–orbit coupling, which is strong on Rh, and can change which is lowest.", "r²SCAN can give a metal moments that are too large, or that the real one lacks, and can choose the wrong order."], "caution": "Some of these results are doubtful; see the notes after them.", "values": {"sites": {"Rh": {"Vzz_1e21_V_per_m2": -1.58, "asymmetry": 0.0}, "Pd": {"Vzz_1e21_V_per_m2": 0.59, "asymmetry": 0.0, "isotope": "105Pd", "quadrupole_coupling_size_MHz": 9.35, "highest_NQR_line_MHz": 2.81}}}, "structure": {"cell": {"a": 2.75, "c": 7.875}, "sites": [["Rh", "1a", 0, 0, 0], ["Pd", "1b", 0, 0, 0.5], ["Pt", "2h", 0.5, 0.5, 0.2436]], "relaxed_in": "r²SCAN", "starting_structure": "a calculated one from the Alexandria database"}, "ground_state": {"method": "r²SCAN", "program": "our DFT code", "energy_above_hull_meV_per_atom": 0, "magnetic_order": "ferromagnetic"}, "notes_on_the_results": {"notes": ["At Pt, a coarser mesh of k-points changes the gradient by 11%.", "By Löwdin's projections, Pt's d orbitals hold 8.92 electrons, and dxy + dx²−y² − (dxz + dyz)/2 − dz² is −0.04, with z along the axis of Vzz. These counts move charge from anions to cations, so they compare only between sites with like neighbours, and to about 0.03 electron. A positive imbalance makes Vzz more positive, but uneven p orbitals, which aren't counted, often outweigh it.", "At Rh and Pd, a coarser mesh of k-points may change the gradient by up to a quarter, or by 0.04 × 10²¹ V/m² where it is small."]}, "run_times": {"this_property": ["Our DFT code, r²SCAN single point with electric field gradients, 2 runs (4 atoms, spin-polarised, 800 eV cutoff): 75 s (6,300 k-points) and 2.7 min (16,000 k-points) on 16 vCPUs (AMD EPYC).", "Our DFT code, r²SCAN single point (4 atoms, 3,468 k-points, spin-polarised): 75 s on 4 vCPUs (AMD EPYC).", "Together these used 69 vCPU-minutes."]}}